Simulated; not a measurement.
{"formula": "MgPdAgAl", "space_group": "F-43m", "property": "orbital make-up of the electronic states", "method": {"name": "r²SCAN, with Löwdin's projections of the states", "program": "our DFT code", "known_error": "In our tests on 61 crystals, our DFT code and VASP agreed within 0.05 eV on a centre and 1 point on a share nine times in ten, but another choice of orbitals often changes a share by 10 to 60% of itself, and typically moves a centre by 0.1 eV, or by 0.3 for an early metal's d and 0.7 for a metal's p."}, "notes": ["Our DFT code projects the states on free atoms' orbitals, made orthogonal by Löwdin's method, and our own script averages over energy, so counts and shares are approximate.", "A shell's centre is the mean energy of the middle 80% of its filled states, over all its element's atoms, and its marks are the means around their 10% and 90% points. Its count includes its share of the bonds, so a formally empty shell has one too.", "Energies are from the Fermi level, and states are counted down to −12 eV, or −17 for Al 3p. A shell may have gaps between its marks, so its centre is a mean and needn't be a level. Weight in a distant band can pull a mark far out, and the centre too.", "Densities of states are of both spins, and are converged to about 5%, except beside narrow peaks and in dips. Those at the Fermi level are averaged over about 0.1 eV, so beside a steep edge they take in its tail.", "The rest of the states lies in shells that aren't named, such as most elements' outer s, or in no orbital, as between the atoms. Most metals' empty p shells aren't projected on, so their neighbours' counts and shares take in part of that weight."], "structure": {"cell": {"a": 6.317}, "sites": [["Mg", "4a", 0, 0, 0], ["Pd", "4c", 0.25, 0.25, 0.25], ["Ag", "4d", 0.75, 0.75, 0.75], ["Al", "4b", 0.5, 0.5, 0.5]], "relaxed_in": "r²SCAN", "starting_structure": "a calculated one from the Open Quantum Materials Database"}, "values": {"filled_shells": {"Pd 4d": {"electrons_per_atom": 9.5, "centre_eV": -3.47, "lower_mark_eV": -5.0, "upper_mark_eV": -2.2}, "Ag 4d": {"electrons_per_atom": 9.8, "centre_eV": -5.87, "lower_mark_eV": -6.6, "upper_mark_eV": -4.4}, "Al 3p": {"electrons_per_atom": 2.8, "centre_eV": -3.29, "lower_mark_eV": -6.5, "upper_mark_eV": -0.5}}, "states_at_the_fermi_level_per_eV_per_atom": 0.28, "mean_states_per_eV_per_atom_in_ranges_from_the_fermi_level": {"−1.5 to 0 eV": 0.35, "−0.3 to 0 eV": 0.29, "0 to 0.3 eV": 0.27, "0 to 1.5 eV": 0.23}, "shares_at_the_fermi_level_percent": {"Al 3p": 46, "Pd 4d": 16, "Ag 4d": 4, "the rest": 33}, "states_at_the_fermi_level_per_eV_per_atom_of_its_element": {"Pd 4d": 0.18, "Ag 4d": 0.05, "Al 3p": 0.51}}, "ground_state": {"method": "r²SCAN", "program": "our DFT code", "energy_above_hull_meV_per_atom": 72, "magnetic_order": "none"}, "notes_on_the_results": {"notes": ["Within 1.5 eV of the Fermi level the density of states, per eV and atom and averaged over about 0.1 eV, is highest (0.42) at −1.35 eV. It stays above half of that from −1.98 to +0.97 eV, which reaches beyond those 1.5 eV. Within 1.5 eV of the Fermi level it is lowest (0.17) at the upper end of that range."]}, "run_times": {"this_property": ["Our DFT code, r²SCAN single point with density of states (4 atoms, 10×10×10 k-mesh, 18×18×18 k-mesh for the density of states): 24 s on 4 vCPUs (Intel Xeon)."]}}